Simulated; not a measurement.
{"film": "amorphous In–Ga–Sn oxide (In:Ga:Sn = 4:1:1)", "atoms_in_a_cell": {"In": 40, "Ga": 10, "Sn": 10, "O": 95}, "method": "Plane-wave PAW calculations in our DFT code, on periodic amorphous cells of 52 to 72 metal atoms, which a learned potential quenched and r²SCAN relaxed. The other methods are single points there, and the nuclei are at rest. DD-PBE0 has 1/ε∞ of exact exchange, and HISS is a double range-separated hybrid. DD-RSH-CAM has Thomas and Fermi's range here, counting any filled outer d shells, which isn't fitted to ε(q) as the published method's is. In the gaps that share is 0.254 and that range 1.28 Å⁻¹, while for ε∞ DD-PBE0's share is 1.11 over r²SCAN's ε∞ of the cell. The structures are from the one k-point (¼, ¼, ¼), and the levels and masses from a 2×2×2 mesh that includes Γ. Permittivities are by perturbation theory, with the field on a shifted 2×2×2 mesh in r²SCAN, and at that one k-point in DD-PBE0, which lowered a hybrid's ε∞ by 1% in a cell of InGaZnO₄. The middle of the smooth cutoff is at 540 eV, or 510 in the hybrids and 570 in TASK, and the ageing's trials were at 330.", "film's_making": "The film is modelled by 6 cubic and periodic cells of 155 atoms, with no surface and no hydrogen of their own. They're fully oxidised (In at +3, Ga at +3, Sn at +4), so no cation dopes them, and they have no carriers. A learned potential cooled each from a melt, at 30 K/ps from 1,900 to 700 K, at no pressure. Its cations began mixed at random, and cells so small can't show whether they would separate. r²SCAN relaxed the cells to zero pressure, though a cube keeps a shear stress, mostly of 1 to 2 GPa, and aged them: it put a vacancy (neutral, and +2) or a proton at each O, or a hydride beside each metal atom, relaxed, undid that and relaxed again, and kept forms that were over 0.04 eV lower with no O–O or metal–metal bond. A wider search can still find lower ones. A sputtered or ALD film isn't made so, and its structure may differ.", "definitions": "The gap is from the highest filled level to the lowest empty one. The former is a localised tail state, so it isn't a Tauc gap. An edge's zero is the electrostatic potential within 0.5 Å of the O nuclei, less the free atom's, as a mean. It depends on the PAW datasets, so only changes between films in one method mean anything. Those aren't band offsets, since the zero moves with O's neighbours, as a core level does. The mass is the mean of three at the conduction band's minimum, with no carriers. The ions' part is harmonic and at fixed strain, and one soft mode can raise it greatly, so a film's is its cells' median. A metal atom is bonded to each O within 2.65 Å for In, 2.4 Å for Ga and 2.6 Å for Sn. The number of atoms that a state is spread over is the inverse of the sum of their shares' squares. Bragg strength is the mean of the three largest |⟨exp(ik·r)⟩|², and crystal-like atoms are counted by Steinhardt's q₆, each for the more ordered of the cations and the anions. A cell that passed 0.35 or 25% was dropped.", "known_errors": "The following tests are of the same methods in amorphous In–Ga–Zn oxides, and not in this film. In one cell of InGaZnO₄, Γ alone gave gaps within 0.05 eV (1.1%) of this mesh's in r²SCAN, TASK, HSE06, PBE0, DD-RSH-CAM and G₀W₀, and finer meshes raised r²SCAN's ε∞ by 0.4%. G₀W₀'s gap there, at Γ, was 21% wider from HSE06 than from r²SCAN. Before any ageing, eight cells of InGaZnO₄ that were three times as large had mean gaps at Γ 11 ± 4% narrower in r²SCAN and 7 ± 2% in HSE06 than eight of 168 atoms (with standard errors). So the gap isn't converged in size, probably since a larger cell holds a deeper tail state. In r²SCAN those cells were 1.3 ± 0.8% denser, and their mean bonds 0.1 to 0.2% longer. For ten cells drawn at random across the films, r²SCAN in VASP (at 600 eV, with its own PAW datasets) gave gaps at Γ 1.2 to 2.7% narrower than our DFT code's, and pressures of 0.8 to 1.1 GPa, which our DFT code's stiffnesses turn into 0.8 to 1.2% more volume. With harder datasets, at 750 eV and Γ alone, one of them had −0.6 GPa.", "lab_check": "Measured amorphous oxides with Sn, Si or Mg were compared with the nearest of our films, or with a mean of two. Films with W, Al, Hf or any other added cation weren't checked, nor were any masses, edges or permittivities. Four densities, of In–Si and In–Sn oxides, were 7.2% off in r²SCAN (root mean square), and their changes by 60% of the measured ones, which misses our bars of 5 and 50%. In–Si's three were 5 to 9% too high and In–Sn's 4% too low, but they were measured in different ways. With no bar set, ours were 16 and 21% denser than an ALD Sn–Zn oxide and SnO₂ from solution. The peaks of nine In–O, Sn–O and Zn–O bond lengths were 0.8% off (root mean square), within our bar of 2%. Against six measured gaps of oxides with Sn or Mg, HSE06's were 17 to 45% too narrow (31% on average), which misses our bar of 15%, r²SCAN's 63% and TASK's 36%, while DD-RSH-CAM's were on average 18% too wide. HISS's and DD-PBE0's were 12 and 15% off, either way (root mean squares). No method gave the changes from film to film better than guessing none, though the papers' ways of reading a gap differ by about as much as their films do. A measured gap is an extrapolated onset, which leaves out the tail states that set these.", "cell": 3, "structure_in_r²SCAN": {"cube's_side_Å": 12.4992, "positions_Å": ["In 8.989 4.575 5.497", "In 12.104 11.864 4.615", "In 3.926 6.719 0.774", "In 2.503 9.364 11.935", "In 9.429 11.303 11.627", "In 10.942 1.769 11.878", "In 11.313 9.710 7.535", "In 7.238 1.366 1.143", "In 7.716 11.552 8.462", "In 0.780 4.942 0.046", "In 2.773 10.908 5.669", "In 9.541 1.851 3.383", "In 4.811 3.272 8.312", "In 8.511 10.883 5.506", "In 8.420 8.078 7.130", "In 2.753 1.228 4.202", "In 1.875 8.779 8.761", "In 8.406 1.834 6.932", "In 7.042 4.558 2.017", "In 3.668 5.639 4.078", "In 11.273 6.364 8.194", "In 5.952 10.079 0.053", "In 5.191 9.328 7.028", "In 3.826 3.093 1.700", "In 2.652 5.437 9.922", "In 5.683 4.148 11.607", "In 10.237 7.844 0.830", "In 0.746 7.343 2.239", "In 8.738 8.413 10.237", "In 6.057 2.870 4.685", "In 1.517 8.032 5.720", "In 11.566 5.690 4.554", "In 10.491 4.214 1.786", "In 3.105 9.931 2.541", "In 11.928 2.588 5.567", "In 0.722 11.771 10.485", "In 10.020 5.207 11.036", "In 5.355 7.897 10.119", "In 12.293 10.904 1.213", "In 5.604 11.739 3.409", "Ga 2.072 0.992 7.508", "Ga 5.963 8.204 2.821", "Ga 6.484 6.380 5.220", "Ga 8.530 7.053 3.116", "Ga 0.371 3.286 9.013", "Ga 4.147 6.194 7.293", "Ga 2.958 2.320 10.615", "Ga 1.603 4.580 6.788", "Ga 1.309 4.091 3.185", "Ga 7.184 6.755 12.329", "Sn 4.105 11.551 9.550", "Sn 10.931 8.924 4.192", "Sn 8.810 10.886 2.304", "Sn 3.777 0.200 0.277", "Sn 0.647 1.477 1.775", "Sn 5.123 0.407 6.632", "Sn 11.019 0.639 8.609", "Sn 12.167 8.366 10.967", "Sn 8.002 2.151 10.567", "Sn 7.539 5.250 8.445", "O 8.862 0.841 11.963", "O 6.903 3.678 9.703", "O 0.110 7.475 4.299", "O 11.055 12.277 10.496", "O 10.324 11.339 1.034", "O 7.016 7.156 1.668", "O 5.262 9.792 2.182", "O 2.161 5.776 2.669", "O 9.007 6.902 11.734", "O 12.257 9.952 5.514", "O 8.650 3.113 1.907", "O 10.572 1.958 7.145", "O 9.993 7.128 4.308", "O 3.140 4.589 7.803", "O 11.403 4.279 12.344", "O 6.975 8.516 11.502", "O 5.987 2.240 6.910", "O 11.925 9.096 2.358", "O 7.747 5.383 3.865", "O 8.317 0.362 2.595", "O 12.424 9.746 9.364", "O 0.823 2.236 3.712", "O 2.773 11.029 0.780", "O 2.369 8.315 1.334", "O 1.364 0.009 5.620", "O 7.226 7.329 8.969", "O 0.210 0.575 12.496", "O 0.457 12.118 2.708", "O 1.493 3.577 10.501", "O 5.480 0.071 1.431", "O 4.949 11.572 11.417", "O 12.245 5.154 2.572", "O 0.720 4.394 5.165", "O 9.203 8.820 2.406", "O 3.258 11.925 7.695", "O 7.307 9.824 7.102", "O 4.130 3.894 10.262", "O 10.901 0.996 4.674", "O 7.462 4.891 0.022", "O 4.411 8.593 12.054", "O 4.485 7.144 2.861", "O 3.398 1.535 6.183", "O 3.470 11.693 3.728", "O 10.011 8.242 8.482", "O 12.232 7.185 0.321", "O 7.071 7.880 4.247", "O 0.548 5.046 8.333", "O 2.492 10.418 10.035", "O 3.186 3.507 3.691", "O 8.249 3.821 7.264", "O 11.181 2.120 1.629", "O 10.152 10.879 3.943", "O 9.514 3.215 11.137", "O 5.392 0.915 4.618", "O 0.471 10.093 11.956", "O 2.761 1.164 1.958", "O 10.529 3.761 4.221", "O 5.612 5.191 7.925", "O 2.664 6.204 5.922", "O 8.138 2.567 4.899", "O 10.372 9.152 11.593", "O 2.550 5.735 12.010", "O 2.657 0.369 10.914", "O 5.939 2.788 2.513", "O 6.500 2.165 11.875", "O 11.586 6.566 10.267", "O 3.873 2.182 12.278", "O 10.761 5.390 6.439", "O 0.950 2.663 7.267", "O 1.598 7.851 10.613", "O 5.019 9.701 9.070", "O 0.567 0.195 8.524", "O 1.475 3.386 1.332", "O 3.292 1.841 8.831", "O 4.978 11.004 5.822", "O 5.193 7.394 6.264", "O 3.601 7.087 8.904", "O 9.581 6.103 1.823", "O 11.600 2.266 9.774", "O 4.861 4.810 1.118", "O 9.396 5.552 9.095", "O 7.785 10.815 0.573", "O 7.365 10.668 3.774", "O 7.859 6.235 6.478", "O 10.209 11.529 7.627", "O 2.863 9.187 6.983", "O 5.371 4.885 5.018", "O 9.742 9.209 5.939", "O 0.269 7.878 7.435", "O 7.584 12.455 6.505", "O 2.404 9.280 4.331", "O 8.361 10.490 10.043", "O 5.726 12.396 8.584", "O 5.499 6.281 11.436", "O 8.606 1.021 8.999"], "greatest_shear_stress_from_being_held_cubic_GPa": 1.8}, "network_in_r²SCAN": {"percent_of_atoms_by_their_number_of_bonds": {"In": {"5": 30, "6": 65, "7": 5}, "Ga": {"4": 20, "5": 50, "6": 30}, "Sn": {"5": 10, "6": 70, "7": 20}, "O": {"3": 41, "4": 58, "5": 1}}, "bonds'_quartiles_Å": {"In–O": [2.111, 2.17, 2.261], "Ga–O": [1.888, 1.946, 1.993], "Sn–O": [2.046, 2.088, 2.13]}, "percent_of_linked_polyhedra_that_share": {"a corner": 66, "an edge": 33, "a face": 0}, "radius_of_a_cell's_widest_void_to_the_nuclei_Å": 2.3, "Bragg_strength": 0.29, "percent_of_crystal-like_atoms": 5, "mean_Bader_charges_e": {"In": 1.95, "Ga": 1.96, "Sn": 2.53, "O": -1.29}}, "edge_states_in_HSE06": {"highest_filled": {"atoms_that_it_is_spread_over": 10, "percent_on": {"In": 5, "Ga": 1, "Sn": 0, "O": 94}}, "lowest_empty": {"atoms_that_it_is_spread_over": 142, "percent_on": {"In": 34, "Ga": 5, "Sn": 8, "O": 53}}}, "warnings_on_these_values": ["permittivities: soft_polar_mode", "DD-PBE0's ε∞: coarse_field_mesh"], "values": {"gap, in eV": {"r²SCAN": 1.24, "TASK": 2.14, "HSE06": 2.2, "HISS": 3.17, "DD-PBE0": 2.93, "DD-RSH-CAM": 3.64}, "valence edge against a reference at the O atoms, in eV": {"r²SCAN": -10.4, "TASK": -10.94, "HSE06": -11.12, "HISS": -12.16, "DD-PBE0": -11.56, "DD-RSH-CAM": -12.28}, "conduction edge against a reference at the O atoms, in eV": {"r²SCAN": -9.16, "TASK": -8.8, "HSE06": -8.92, "HISS": -8.99, "DD-PBE0": -8.63, "DD-RSH-CAM": -8.64}, "electron's effective mass, in m₀": {"r²SCAN": 0.199, "TASK": 0.244, "HSE06": 0.218}, "optical permittivity ε∞": {"r²SCAN": 4.43, "DD-PBE0": 4.03}, "ions' part of the static permittivity": {"r²SCAN": 16.3}, "density, in g/cm³": {"r²SCAN": 6.8}, "mean In–O bond, in Å": {"r²SCAN": 2.201}, "mean Ga–O bond, in Å": {"r²SCAN": 1.952}, "mean Sn–O bond, in Å": {"r²SCAN": 2.111}, "mean number of bonds of In": {"r²SCAN": 5.75}, "mean number of bonds of Ga": {"r²SCAN": 5.1}, "mean number of bonds of Sn": {"r²SCAN": 6.1}, "mean number of bonds of O": {"r²SCAN": 3.6}}, "ageing_in_r²SCAN": {"trials": 345, "distinct_lower_forms_found,_summed_over_their_rounds": 0, "lower_forms_taken": 0, "each_cell's_fall_in_energy_eV": [0.0], "like_trials_afterwards_at_random_sites": 24, "falls_of_over_0.04_eV_in_those": []}, "note_on_the_runs": "A run of the ageing, or of its test, holds up to about 50 relaxations, of which only the longest gives the steps and atoms below. A figure in a warning there is one run's.", "run_times": ["anneals by molecular dynamics, and relaxations with a learned potential, and not DFT, 3 runs (155 atoms): 84 to 884 s each on one shared H100.", "r²SCAN relaxation of the atoms and the volume, in our DFT code (155 atoms): 109 s on 16 vCPUs (Intel Xeon).", "rough r²SCAN relaxations that age the cell, in our DFT code, 115 runs (154 to 156 atoms): 208 to 3,558 s each on 8 vCPUs (AMD EPYC, Intel Xeon).", "permittivities by perturbation theory, in r²SCAN and then DD-PBE0, in our DFT code (155 atoms): 80 s on one H100.", "single points in r²SCAN, TASK, HSE06, HISS, DD-PBE0, DD-RSH-CAM, with the search for lower states, in our DFT code (155 atoms): 169 s on one H100.", "effective masses by perturbation theory, in r²SCAN, TASK and HSE06, in our DFT code (155 atoms): 24 s on one H100.", "r²SCAN relaxations that test the cell's ageing, in our DFT code (156 atoms): 2,069 s on 16 vCPUs (AMD EPYC)."]}